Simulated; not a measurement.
{"formula": "Na2AuSb", "space_group": "Cmcm", "property": "point defect", "of": {"defect": "Na on Au's site"}, "method": {"name": "r²SCAN+rVV10 supercell at one k-point, searched from several starting structures in PBEsol, corrected for its size, and set against HSE06's band edges", "program": "VASP 6.6.1, with our DFT code for the band edges and the permittivity, and pydefect 0.10.1 for the correction"}, "notes": ["Charges from +2 to −2 were calculated, in a supercell of 48 atoms whose images lie 10.9 Å apart. There, at one mean-value k-point, away from Γ, VASP relaxed 15 defect structures with PBEsol, and then, with r²SCAN+rVV10, the best at each charge that the defect held. A relaxation stops, often at its first step in the second functional, once it is predicted to gain under 4 meV more in the first or 8 meV in the second, and that gain is counted. One that runs out of steps may have up to 50 meV left. The size correction (after Kumagai and Oba) uses a static permittivity of 11 to 29 by axis.", "An electron that might trap itself beside it wasn't sought. Only the nearest neighbours are listed, so longer bonds may be left out.", "The remaining notes are on the crystal's structure and ground state.", "Without spin–orbit coupling, a narrow gap in r²SCAN+rVV10 of a compound of Sb, Te, Hg or Tl can be too wide as well as too narrow.", "With spin–orbit coupling a gap in r²SCAN+rVV10 is usually too narrow, so it needn't be nearer the real one than the gap without."], "structure": {"cell": {"a": 9.181, "b": 7.519, "c": 5.82}, "sites": [["Na", "8g", 0.1784, 0.3365, 0.25], ["Au", "4a", 0, 0, 0], ["Sb", "4c", 0, 0.7019, 0.25]], "relaxed_in": "r²SCAN+rVV10", "starting_structure": "a measured one from the Crystallography Open Database"}, "values": {"host_band_gap_eV": 0.67, "stable_charges": [0], "transition_levels": [], "formation_energy_with_fermi_level_at_valence_band_top_eV": {"0": 0.64}, "formation_energy_with_fermi_level_in_mid_gap_eV": 0.64, "growth_for_these_energies": {"favours_the_defect": "most", "chemical_potentials_from_elements_at_0_K_eV": {"Na": -0.47, "Au": -0.26}, "in_equilibrium_with": ["solid Na₃Sb from the Materials Project"]}, "opposite_growth": {"chemical_potentials_from_elements_at_0_K_eV": {"Na": -0.83, "Au": -0.08}, "in_equilibrium_with": ["solid NaAu₂ from the Materials Project", "solid NaAuSb from Alexandria"], "adds_to_formation_energy_eV": 0.54}}, "ground_state": {"method": "r²SCAN+rVV10", "program": "our DFT code", "energy_above_hull_meV_per_atom": 0, "magnetic_order": "none"}, "notes_on_the_results": {"notes": ["Aligned by the mean electrostatic potential, HSE06's valence-band top lies 0.19 eV below r²SCAN+rVV10's, and its conduction-band bottom 0.02 eV below r²SCAN+rVV10's, whose gap is 0.49 eV with the supercell's settings. These values leave out spin–orbit coupling, which narrows the ground state's gap by 0.15 eV. Unless it is said below, a deep level stays put while those edges move, so its depth changes by that edge's shift.", "The defect is neutral at every Fermi level, with no level in the gap.", "At a charge of 0, it has 2 Sb at 2.85 Å and 2 Au at 2.93 Å, where Au had 2 Sb at 2.67 Å and 2 Au at 2.91 Å."], "on_the_method": {"known_error": "This sort of defect wasn't checked systematically, but donors' levels deeper than 0.1 eV were 0.4 eV from measured ones on average, and anion vacancies' 0.6 eV; formation energies were 0.5 eV off for Schottky and Frenkel pairs, nearly all in halides, and a like calculation of neutral oxygen vacancies was 0.8 eV off."}}, "run_times": {"this_property": ["Our DFT code, r²SCAN single point, 2 runs (8 atoms): 9 s (48 k-points) and 17 s (192 k-points) on 4 vCPUs (Intel Xeon).", "Our DFT code, r²SCAN single point with band energies, 2 runs (8 atoms, 120 k-points): 19 s (bands at 64 k-points) and 23 s (bands at 118 k-points) on 4 vCPUs (AMD EPYC).", "Our DFT code, HSE06 single point with band energies (8 atoms, 105 k-points, bands at 7 k-points): 1.9 min on 16 vCPUs (AMD EPYC).", "Our DFT code, r²SCAN single point with band energies (8 atoms, 108 k-points, bands at 4 k-points): 11 s on 4 vCPUs (AMD EPYC).", "Our DFT code, r²SCAN DFPT Γ-point phonons, permittivity and Born charges with their ground state (8 atoms, 192 k-points, 1,200-point k-mesh for the density and further k-points of its own for the field's response): 1.8 min on 16 vCPUs (AMD EPYC).", "pydefect, finite-size charge corrections, 12 runs: 2 to 4 s each on 4 vCPUs (Intel Xeon), summing to 35 s.", "Its runs, timed or not, include those on the perfect crystal, and any on an element, but not those behind its hull of competing phases."]}}